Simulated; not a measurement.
{"material": "amorphous Ge₃₁As₁₂Te₄₇Se₁₀", "family": "infrared chalcogenide glasses", "design": {"base": "Te", "second": "As", "second_percent": 12, "third": "Se", "third_percent": 10, "fourth": "Ge", "fourth_percent": 31}, "nominal_atomic_percent": {"As": 12.0, "Ge": 31.0, "Se": 10.0, "Te": 47.0}, "method": "One cell of this glass, which learned potentials quenched from the melt and DFT then relaxed. One cell's values scatter about the glass's. The melts were cooled under a load, which was chosen to bring six trial glasses near their measured densities. So fast a quench leaves more disorder than a real glass has, and the composition may really crystallise or unmix. VASP then calculated the cells in r²SCAN+rVV10 at one k-point, without spin. A cell counts as relaxed if no force is over 0.15 eV/Å. A learned potential proposes how the ions follow a strain or a field, and directions in which it slides are pinned. That can leave one cell's modulus a fifth too high. The moduli are Voigt's averages, an upper bound. Neighbours are counted within 0.4 Å of the sum of their covalent radii but not across four-membered rings, and their means are over the atoms. The mean bond length averages each kind of bond's median. The formation energy is from the elements' crystals and molecules, whose runs had their own cutoff and k-meshes, with no correction. The electrons' responses are plain r²SCAN's. The spectrum is of independent electrons on a finer mesh, with the empty bands raised by HSE06's shift. Tauc's line is fitted where α is 100,000 to 400,000 per cm. The index is at 1550 nm, from that spectrum alone. The index leaves out the defects' absorption, below the Tauc gap or under 0.25 eV in r²SCAN. A nearly gapless cell's index can be a fifth from the others'.", "check_against_measurements": {"summary": "Against measurements on chalcogenide films and glasses, this method's mean error, and its root-mean-square error in a change, were: density 3% low and 4% (32 cases, and 1 with no value); Young's modulus 14% low and 20% (32 cases); index 7% high and 11% (18 cases); dielectric constant κ 4% high and 24% (8 cases, and 2 with no value); Tauc gap 22% low and 29% (27 cases). Over amorphous materials of all sorts, they were 1% high and 2% for 50 bond lengths, and 1% high and 13% for 53 coordination numbers. Between like materials the Tauc gap did no better than predicting no change. There were too few cases to judge dielectric constant κ. No formation energy or thermal conductivity was compared.", "properties": {"density": {"bar": "met", "least_change_taken_as_resolved": "10%"}, "Young's modulus": {"bar": "missed, with an error in a change of 20%, against a bar of 13% and 44% for predicting no change", "least_change_taken_as_resolved": "22%"}, "refractive index": {"bar": "missed, with an error in a change of 11%, against a bar of 3.5% and 22% for predicting no change", "least_change_taken_as_resolved": "13%"}, "mean bond length": {"bar": "missed, with an error in a change of 2.7% among films, against a bar of 2% and 22% for predicting no change", "least_change_taken_as_resolved": "4%"}, "mean coordination number": {"bar": "missed, with an error in a change of 13% (15% among films), against a bar of 10% and 69% for predicting no change", "least_change_taken_as_resolved": "17%"}}, "failed": {"Tauc gap, between like materials": "an error in a change of 29%, against a bar of 9% and 24% for predicting no change"}}, "atoms_in_the_cell": {"As": 12, "Ge": 31, "Se": 10, "Te": 47}, "density_g_per_cm3": 5.272, "youngs_modulus_gpa": 25.214, "mean_coordination": 2.74, "mean_bond_length_angstrom": 2.607, "formation_energy_ev_per_atom": 0.029, "refractive_index": 4.317, "tauc_gap_ev": 0.466, "bulk_modulus_gpa": 20.843, "shear_modulus_gpa": 9.71, "hse06_gap_between_levels_at_gamma_ev": 0.506, "failures": ["It gave no response to a field. Its gap in r²SCAN is under 0.25 eV, which is too narrow for a finite field."], "structure_from_the_learned_potential": {"cubic_cell_side_angstrom": 14.604, "positions_angstrom": {"As": [[1.155, 7.251, 9.637], [1.292, 5.175, 6.622], [9.583, 0.233, 11.308], [7.88, 13.173, 2.72], [10.162, 6.038, 0.069], [3.608, 10.789, 10.695], [5.0, 10.117, 3.133], [4.383, 1.486, 9.307], [9.971, 0.027, 8.926], [12.007, 2.239, 11.68], [8.657, 12.711, 8.227], [8.329, 3.311, 13.137]], "Ge": [[12.387, 1.534, 14.021], [4.546, 11.773, 14.155], [9.176, 14.222, 4.562], [5.614, 12.496, 3.474], [11.881, 9.019, 12.688], [8.664, 10.878, 3.128], [6.262, 3.468, 11.881], [5.95, 1.869, 4.097], [2.515, 3.065, 5.9], [5.892, 9.01, 5.092], [3.757, 4.709, 0.43], [10.235, 6.799, 8.02], [12.636, 9.865, 8.867], [2.31, 4.915, 2.487], [10.675, 13.073, 12.66], [7.602, 11.56, 11.535], [7.625, 7.232, 11.743], [0.089, 0.206, 5.552], [9.437, 1.504, 1.458], [3.383, 11.793, 6.223], [0.301, 3.916, 13.958], [2.042, 11.66, 2.233], [13.677, 7.216, 6.144], [9.791, 3.526, 5.728], [12.447, 14.431, 8.586], [13.035, 7.121, 1.978], [0.779, 10.672, 13.629], [7.19, 13.962, 10.951], [7.934, 4.858, 0.449], [4.743, 1.848, 12.886], [12.678, 3.568, 7.371]], "Se": [[4.154, 2.367, 0.532], [1.795, 1.14, 7.086], [5.078, 13.365, 5.61], [11.431, 14.085, 0.094], [12.57, 1.264, 6.598], [2.994, 1.629, 11.299], [1.595, 11.451, 4.631], [11.311, 3.102, 0.84], [6.673, 2.142, 9.927], [10.78, 0.908, 3.433]], "Te": [[0.132, 4.177, 8.765], [5.773, 6.366, 0.288], [4.301, 9.524, 7.091], [8.779, 11.783, 13.845], [14.513, 12.405, 1.014], [13.797, 0.56, 10.694], [14.304, 4.702, 1.867], [8.558, 5.959, 5.936], [9.448, 10.782, 9.811], [2.787, 9.663, 0.648], [8.228, 10.023, 5.576], [11.497, 8.795, 6.575], [2.323, 12.749, 8.461], [3.836, 13.545, 1.791], [7.926, 7.979, 9.033], [0.378, 1.364, 14.407], [13.787, 8.053, 14.23], [5.618, 6.481, 4.526], [2.561, 12.574, 12.42], [8.014, 3.621, 2.786], [7.013, 9.558, 1.598], [6.914, 5.445, 8.32], [5.396, 5.741, 10.985], [5.77, 9.743, 12.009], [3.138, 6.066, 8.251], [12.506, 12.153, 3.882], [5.091, 3.273, 6.234], [5.086, 13.514, 9.158], [13.166, 4.578, 12.195], [10.626, 6.573, 2.694], [9.619, 8.588, 14.007], [10.584, 12.482, 5.983], [7.738, 1.183, 6.065], [11.06, 10.578, 2.133], [12.695, 11.468, 12.093], [2.232, 2.466, 3.407], [2.452, 8.576, 11.592], [2.289, 5.226, 12.989], [14.379, 8.39, 3.765], [12.404, 4.775, 5.104], [12.054, 7.662, 10.444], [10.376, 3.636, 8.483], [6.269, 14.428, 13.441], [9.504, 5.188, 11.767], [2.829, 6.927, 4.053], [0.574, 9.14, 7.943], [13.967, 12.685, 7.27]]}}, "structure_relaxed_by_dft": {"cubic_cell_side_angstrom": 14.628, "positions_angstrom": {"As": [[1.127, 7.265, 9.625], [1.238, 5.165, 6.561], [9.564, 0.249, 11.235], [7.948, 13.232, 2.733], [10.214, 6.078, 0.031], [3.556, 10.846, 10.657], [5.078, 10.189, 2.965], [4.395, 1.47, 9.329], [9.965, 14.49, 8.863], [11.966, 2.187, 11.739], [8.741, 12.493, 8.315], [8.377, 3.348, 13.098]], "Ge": [[12.396, 1.557, 14.09], [4.522, 11.808, 14.196], [9.205, 14.223, 4.659], [5.672, 12.548, 3.431], [12.029, 9.098, 12.784], [8.723, 10.911, 3.139], [6.281, 3.508, 11.85], [5.952, 1.803, 4.116], [2.533, 3.094, 5.855], [5.864, 9.004, 4.936], [3.767, 4.795, 0.378], [10.268, 6.768, 8.107], [12.638, 9.879, 8.892], [2.306, 4.985, 2.442], [10.723, 13.125, 12.639], [7.666, 11.478, 11.631], [7.481, 7.275, 11.821], [0.109, 0.21, 5.44], [9.405, 1.506, 1.508], [3.345, 11.777, 6.137], [0.251, 3.99, 13.982], [2.034, 11.801, 2.181], [13.609, 7.095, 6.305], [9.83, 3.346, 5.999], [12.475, 14.425, 8.61], [13.035, 7.159, 2.066], [0.741, 10.746, 13.656], [7.217, 13.856, 11.089], [7.973, 4.863, 0.438], [4.782, 1.911, 12.885], [12.703, 3.478, 7.435]], "Se": [[4.185, 2.432, 0.499], [1.865, 1.073, 6.939], [5.098, 13.332, 5.609], [11.435, 14.131, 0.098], [12.564, 1.185, 6.605], [3.024, 1.692, 11.307], [1.506, 11.632, 4.551], [11.285, 3.121, 0.861], [6.678, 2.204, 9.89], [10.764, 0.944, 3.491]], "Te": [[0.188, 4.094, 8.745], [5.851, 6.404, 0.145], [4.121, 9.394, 6.848], [8.836, 11.898, 13.937], [14.516, 12.503, 0.935], [13.832, 0.618, 10.691], [14.293, 4.748, 1.919], [8.618, 5.815, 6.052], [9.58, 10.697, 10.012], [2.751, 9.734, 0.687], [8.183, 9.971, 5.548], [11.441, 8.788, 6.64], [2.226, 12.658, 8.401], [3.86, 13.675, 1.785], [7.944, 8.019, 9.084], [0.385, 1.429, 14.419], [13.914, 8.099, 14.356], [5.622, 6.469, 4.403], [2.542, 12.607, 12.414], [7.992, 3.652, 2.788], [7.15, 9.555, 1.543], [6.822, 5.535, 8.337], [5.316, 5.778, 11.02], [5.668, 9.832, 12.05], [3.103, 6.101, 8.205], [12.54, 12.286, 3.881], [5.122, 3.28, 6.208], [5.275, 13.586, 9.3], [13.123, 4.525, 12.134], [10.6, 6.561, 2.687], [9.69, 8.648, 13.972], [10.627, 12.373, 6.015], [7.67, 1.123, 6.141], [11.141, 10.621, 2.171], [12.857, 11.576, 12.144], [2.324, 2.51, 3.339], [2.379, 8.631, 11.564], [2.263, 5.232, 12.949], [14.345, 8.33, 3.958], [12.338, 4.696, 5.173], [12.261, 7.718, 10.565], [10.485, 3.509, 8.714], [6.298, 14.498, 13.51], [9.416, 5.318, 11.772], [2.819, 6.953, 4.087], [0.525, 9.152, 7.932], [14.124, 12.702, 7.277]]}}, "run_times": ["melt and quench on a learned NEP in LAMMPS, and an anneal on PET-MAD-S 1.6, 6 runs (100 atoms): 987 to 1,031 s each on 4 vCPUs (AMD EPYC).", "r²SCAN+rVV10 relaxation in VASP, 6 runs (100 atoms): 423 to 1,277 s each on 16 vCPUs (AMD EPYC, Intel Xeon).", "r²SCAN response to a field in VASP, with no result: 162 s on 16 vCPUs (AMD EPYC).", "r²SCAN+rVV10 elastic constants in VASP, 6 runs (100 atoms): 854 to 1,339 s each on 16 vCPUs (AMD EPYC, Intel Xeon).", "HSE06 levels in VASP, 4 runs (100 atoms): 171 to 269 s each on 16 vCPUs (AMD EPYC).", "r²SCAN optical spectrum in VASP, 4 runs (100 atoms): 459 to 985 s each on 16 vCPUs (AMD EPYC).", "r²SCAN response to a field in VASP, 3 runs (100 atoms): 1,473 to 3,266 s each on 16 vCPUs (AMD EPYC, Intel Xeon).", "r²SCAN+rVV10 force constants in VASP, 3 runs (100 atoms): 476 to 681 s each on 16 vCPUs (AMD EPYC)."]}